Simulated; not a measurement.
{"formula": "Y2Br5", "space_group": "P2_1/m", "property": "band gap", "method": {"name": "HSE06, without phonons or spin–orbit coupling", "program": "dft", "known_error": "We have no test on such magnets, and in our tests on 44 magnetic insulators of 3d metals HSE06 missed the measured gap by 0.7 eV on average."}, "notes": ["Whether the gap is direct is judged in the zone of the magnetic cell, which is twice as large as the crystal's primitive cell and folds its bands.", "The remaining notes are on the crystal's structure and ground state.", "r²SCAN+rVV10 can choose the wrong magnetic order, or give one to a crystal that really has none."], "caution": "The crystal's structure or ground state is in some doubt; see the notes after the results.", "structure": {"cell": {"a": 7.918, "b": 3.941, "c": 13.07, "beta": 90.82}, "sites": [["Y", "2e", 0.0848, 0.25, 0.1588], ["Y", "2e", 0.5959, 0.25, 0.6553], ["Br", "2e", 0.1475, 0.25, 0.7784], ["Br", "2e", 0.146, 0.25, 0.3813], ["Br", "2e", 0.4502, 0.25, 0.1845], ["Br", "2e", 0.6409, 0.25, 0.4258], ["Br", "2e", 0.8105, 0.25, 0.9888]], "relaxed_in": "r²SCAN+rVV10", "starting_structure": "a calculated one, made by putting other elements into a structure from the Materials Project or the Crystallography Open Database and relaxing it with the learned potential PET-OMat"}, "values": {"band_gap_eV": 1.01, "gap_type": "indirect", "least_direct_gap_eV": 1.15, "sizes_of_the_largest_moments_within_atomic_spheres_μB": {"Y": 0.18}}, "ground_state": {"method": "r²SCAN+rVV10", "program": "dft", "energy_above_hull_meV_per_atom": 0, "band_gap_eV": 0.67, "magnetic_order": "antiferromagnetic", "kind_of_order_is_decided_in_this_method": false}, "notes_on_the_results": {"notes": ["The remaining notes are on the crystal's structure and ground state.", "The magnetic order is undecided, since the lowest states are too close to rank with confidence.", "The gap depends on the order: in r²SCAN+rVV10 and on the same k-points, another state, with a net moment of 1.0 μB per formula unit, has a gap that is 0.21 eV narrower."]}, "run_times": {"this_property": ["HSE06 single point with band energies (28 atoms, 10 k-points, bands at 9 k-points, spin-polarised): 77 s on 32 vCPUs (Intel Xeon)."]}}